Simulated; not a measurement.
{"formula": "Cs2NaGdCl6", "space_group": "Fm-3m", "property": "orbital make-up of the electronic states", "method": {"name": "r²SCAN+rVV10, with Löwdin's projections of the states", "program": "our DFT code", "known_error": "In our tests on 61 crystals, our DFT code and VASP agreed within 0.05 eV on a centre and 1 point on a share nine times in ten, but another choice of orbitals often changes a share by 10 to 60% of itself, and typically moves a centre by 0.1 eV, or by 0.3 for an early metal's d and 0.7 for a metal's p."}, "notes": ["Our DFT code projects the states on free atoms' orbitals, made orthogonal by Löwdin's method, and our own script averages over energy, so counts and shares are approximate.", "A shell's centre is the mean energy of the middle 80% of its filled states, over all its element's atoms, and its marks are the means around their 10% and 90% points. Its count includes its share of the bonds, so a formally empty shell has one too.", "r²SCAN puts Gd's filled 4f states about 3 eV too high, and its empty ones too low.", "Energies are from the valence-band top, and states are counted down to −12 eV, or −17 for Cs 5p, Gd 5d and Cl 3p. A shell may have gaps between its marks, so its centre is a mean and needn't be a level. Weight in a distant band can pull a mark far out, and the centre too.", "The shares of the highest filled and the lowest empty state are means over any states that are degenerate with them. Those within 0.3 eV can differ, since a flatter band nearby can outweigh that state.", "The rest of the states lies in shells that aren't named, such as most elements' outer s, or in no orbital, as between the atoms. Most metals' empty p shells aren't projected on, so their neighbours' counts and shares take in part of that weight.", "The empty d shell of Cs isn't projected on, so the other atoms' shares take in part of that weight.", "The d shell of Gd is wide enough to take in part of the neighbours' states, so its weight in the filled states can be too high.", "These states are calculated without spin–orbit coupling, which would split Cs 5p and Gd 4f.", "The remaining notes are on the crystal's structure and ground state.", "The gap of a halide in r²SCAN+rVV10 is typically 25 to 35% too narrow, by our tests.", "r²SCAN+rVV10 can choose the wrong magnetic order, or give one to a crystal that really has none."], "caution": "The crystal's structure or ground state is in some doubt; see the notes after the results.", "structure": {"cell": {"a": 10.692}, "sites": [["Cs", "8c", 0.25, 0.25, 0.25], ["Na", "4a", 0, 0, 0], ["Gd", "4b", 0.5, 0.5, 0.5], ["Cl", "24e", 0.2525, 0, 0]], "relaxed_in": "r²SCAN+rVV10", "starting_structure": "a calculated one from the Materials Project"}, "values": {"filled_shells": {"Cs 5p": {"electrons_per_atom": 6.0, "centre_eV": -5.83, "lower_mark_eV": -5.9, "upper_mark_eV": -5.8}, "Gd 5d": {"electrons_per_atom": 1.7, "centre_eV": null, "lower_mark_eV": null, "upper_mark_eV": -1.1}, "Gd 4f": {"electrons_per_atom": 7.1, "centre_eV": -2.67, "lower_mark_eV": -2.8, "upper_mark_eV": -2.4}, "Cl 3p": {"electrons_per_atom": 5.6, "centre_eV": -0.95, "lower_mark_eV": -1.9, "upper_mark_eV": -0.2}}, "shares_within_0.3_eV_of_the_valence_band_top_percent": {"Cl 3p": 98, "Gd 4f": 1, "the rest": 1}, "shares_within_0.3_eV_of_the_conduction_band_bottom_percent": {"Gd 4f": 98, "Cl 3p": 1, "the rest": 1}, "shares_of_the_highest_filled_state_percent": {"Cl 3p": 100}, "shares_of_the_lowest_empty_state_percent": {"Gd 4f": 99, "the rest": 1}, "other_spins_edge_below_the_valence_band_top_eV": 0.0, "other_spins_edge_above_the_conduction_band_bottom_eV": 0.98, "top_and_bottom_have_opposite_spins": true}, "ground_state": {"method": "r²SCAN+rVV10", "program": "our DFT code", "energy_above_hull_meV_per_atom": 0, "magnetic_order": "ferromagnetic", "kind_of_order_is_decided_in_this_method": false}, "notes_on_the_results": {"notes": ["Part of Gd 5d lies far down, among the s bands, which pull its lower mark down to −13.2 eV, and can pull its centre too, which comes out at −3.28 eV, so neither is given as a value.", "The highest energy at which Cs 5p holds most of the states is −5.76 eV, and the next band begins 2.95 eV above that.", "The remaining notes are on the crystal's structure and ground state.", "The magnetic order is undecided, since the lowest states are too close to rank with confidence. The spins lie 7.6 Å or more apart and hardly couple, so they would be paramagnetic at all but the lowest temperatures."]}, "run_times": {"this_property": ["Our DFT code, r²SCAN+rVV10 single point with density of states (10 atoms, 4×4×4 k-mesh, 9×9×9 k-mesh for the density of states, spin-polarised): 31 s on 16 vCPUs (Intel Xeon)."]}}